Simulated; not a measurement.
{"formula": "Ag5BrCl5", "space_group": "C2/m", "property": "relaxed structure and formation energy", "method": {"name": "r²SCAN", "program": "dft", "known_error": "On oxides and halides in our tests, it missed measured formation enthalpies by 0.07 eV per atom and volumes by 1% on average. Its competing phases and elements may have used any of our builds. Put on one zero, their energies agreed within 0.13 meV per atom in nine of ten, but about one magnetic run in fifty ended in another state."}, "notes": ["DFT took every step of the relaxation. No distortion of lower symmetry was looked for, except any that an order of spins or orbitals brings, so the crystal may be unstable against one.", "The hull is built from a list of measured and predicted phases of these elements, in the same method. Most of those were relaxed by a learned potential and then loosely by DFT, which in a few left the potential's cell as it was.", "In our tests the cohesive energies of 22 transition metals missed by 0.4 eV per atom on average, and a compound carries its elements' errors in proportion.", "The states at the Fermi level are averaged over about 0.1 eV.", "A label such as Ag1 counts that element's sites, in the structure's order.", "The formation energy is relative to fcc Ag, solid Br₂ and Cl₂ molecules.", "Our list of phases has no other structure of this formula, so none was compared."], "caution": "Some of these results are doubtful; see the notes after them.", "values": {"formation_energy_eV_per_atom": -0.591, "energy_above_hull_meV_per_atom": 9, "cohesive_energy_eV_per_atom": 2.61, "band_gap_eV": 0.0, "states_at_fermi_level_per_eV_per_atom": 0.37, "unenhanced_sommerfeld_coefficient_mJ_per_K2_per_mol_of_atoms": 0.88, "density_g_per_cm3": 5.29, "volume_Å3_per_atom": 22.75, "magnetic_order": "none", "dimensions_of_bonding": 3, "is_polar": false, "nearest_neighbours_Å": {"Ag–Cl": 2.57, "Ag–Br": 2.7}, "neighbours": {"Ag1": "2 Br at 2.70 Å and 4 Cl (2 at 2.72 and 2 at 2.91 Å) [AgBr₂Cl₄ octahedron]", "Ag2": "5 Cl at 2.57 to 2.85 Å and 1 Br at 3.03 Å [AgCl₅Br octahedron, uneven bonds, angles 85 to 95°]", "Ag3": "5 Cl at 2.59 to 2.97 Å and 1 Br at 2.75 Å [AgCl₅Br octahedron, uneven bonds, angles 85 to 95°]", "Br": "6 Ag (2 at 2.70, 2 at 2.75 and 2 at 3.03 Å)", "Cl1": "4 Ag (2 at 2.57 and 2 at 2.81 Å)", "Cl2 and Cl3": "5 Ag at 2.59 to 2.97 Å"}, "shortest_distances_of_other_pairs_Å": {"Ag–Ag": 3.65}, "lowest_mixture_of_other_formulas": [{"formula": "AgCl", "space_group": "Fm-3m", "share_of_atoms": 0.364, "formation_energy_eV_per_atom": -0.642, "structure_is_from": "the Materials Project"}, {"formula": "Ag3Cl4", "space_group": "P-1", "share_of_atoms": 0.318, "formation_energy_eV_per_atom": -0.626, "structure_is_by_analogy": true}, {"formula": "Ag3Br2Cl2", "space_group": "P-1", "share_of_atoms": 0.318, "formation_energy_eV_per_atom": -0.525, "structure_is_from": "OQMD"}], "energy_above_that_mixture_meV_per_atom": 9}, "structure": {"cell": {"a": 12.112, "b": 5.395, "c": 7.861, "beta": 103.03}, "sites": [["Ag", "2a", 0, 0, 0], ["Ag", "4i", 0.3326, 0, 0.6501], ["Ag", "4i", 0.3335, 0, 0.1863], ["Br", "2b", 0, 0.5, 0], ["Cl", "2d", 0, 0.5, 0.5], ["Cl", "4i", 0.1624, 0, 0.3344], ["Cl", "4i", 0.1753, 0, 0.8367]], "relaxed_in": "r²SCAN", "before_relaxation": {"source": "a calculated one from the Alexandria database", "space_group": "C2/m", "cell": {"a": 12.216, "b": 5.443, "c": 8.009, "beta": 102.04}, "sites": [["Ag", "2a", 0, 0, 0], ["Ag", "4i", 0.332, 0, 0.6508], ["Ag", "4i", 0.3369, 0, 0.1889], ["Br", "2b", 0, 0.5, 0], ["Cl", "2d", 0, 0.5, 0.5], ["Cl", "4i", 0.1665, 0, 0.3326], ["Cl", "4i", 0.1735, 0, 0.8381]]}}, "notes_on_the_results": {"notes": ["Through its 2 Br and 4 Cl, Ag1 shares edges with 10 Ag, and corners with 6 Ag (Ag–Cl/Br–Ag 175 to 180°). Through its 1 Br and 5 Cl, Ag2 shares edges with 9 Ag, and corners with 6 Ag (Ag–Cl/Br–Ag 175 to 180°). Through its 1 Br and 5 Cl, Ag3 shares edges with 10 Ag, and corners with 4 Ag (Ag–Cl/Br–Ag 172 to 180°).", "Started from a learned potential's guess instead, DFT relaxes the crystal into another form, which isn't clearly lower.", "No lower state came from starting with parallel or opposed spins.", "Its Fermi level lies about 0.3 eV below a gap of about 1.7 eV, with 1 hole between them for every 11 atoms.", "By the formula's charges, there are holes on its Ag or its anions, which r²SCAN may spread too far. So the real crystal may have moments or a gap, as most other salts with such holes do in our calculations."]}, "run_times": {"relaxation_and_ground_state": ["The learned potential PET-MAD, first guess at the structure, which DFT may not use (11 atoms): 14 s on 4 vCPUs (AMD EPYC).", "r²SCAN single point, 26 runs (11 atoms): from 11 s (72 k-points, light settings) to 39 s (72 k-points, spin-polarised, light settings) on 4 vCPUs (Intel Xeon), summing to 10 min.", "r²SCAN single point, 10 runs: from 9 s (22 atoms, 49 k-points, spin-polarised, light settings) to 78 s (11 atoms, 450 k-points, spin-polarised) on 16 vCPUs (Intel Xeon), summing to 5.6 min.", "r²SCAN relaxation, 4 runs (11 atoms): from 10 s (72 k-points, 4 steps) to 71 s (180 k-points, spin-polarised, 7 steps) on 16 vCPUs (Intel Xeon), summing to 2.5 min.", "r²SCAN single point with band energies (11 atoms, 192 k-points, bands at 282 k-points): 20 s on 16 vCPUs (Intel Xeon).", "Together these used 3.0 vCPU-hours."]}}